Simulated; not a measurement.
{"formula": "Hf5CuZn4", "space_group": "P4/mmm", "property": "Bader charges", "method": {"name": "r²SCAN, with Bader's analysis of the density", "program": "our DFT code", "known_error": "In our tests on over 100 crystals, our DFT code's and VASP's mean charges of an element differed by 0.01 e in the median, and by about 0.3 e at most, in perchlorates, where our DFT code's match a calculation with all the electrons."}, "notes": ["Sites are numbered by element in the order of the structure's list, and are given only where an element's atoms differ by 0.05 e or more.", "A Bader charge is not an oxidation state: in a salt it's usually smaller, and in an alloy it also counts how the atoms share the space.", "Our own script averages the atoms' charges, and gives any maximum of the density on a bond between two like atoms of a non-metal or metalloid to those atoms.", "Electrons between the atoms, as in an electride, count as an atom's unless the density has a maximum there.", "The values leave out spin–orbit coupling."], "caution": "The crystal's structure or ground state is in some doubt; see the notes after the results.", "structure": {"cell": {"a": 3.269, "c": 16.351}, "sites": [["Hf", "1a", 0, 0, 0], ["Hf", "2g", 0, 0, 0.2014], ["Hf", "2g", 0, 0, 0.4037], ["Cu", "1d", 0.5, 0.5, 0.5], ["Zn", "2h", 0.5, 0.5, 0.1006], ["Zn", "2h", 0.5, 0.5, 0.3024]], "relaxed_in": "r²SCAN", "starting_structure": "a calculated one from the Alexandria database"}, "values": {"mean_charges_e": {"Hf": 1.12, "Cu": -1.26, "Zn": -1.08}, "charges_of_unlike_sites_e": {"Hf1": 1.07, "Hf2": 1.07, "Hf3": 1.19}, "mean_basin_volumes_Å3": {"Hf": 16.4, "Cu": 18.1, "Zn": 18.7}}, "ground_state": {"method": "r²SCAN", "program": "our DFT code", "energy_above_hull_meV_per_atom": 36, "magnetic_order": "antiferromagnetic", "kind_of_order_is_decided_in_this_method": false}, "notes_on_the_results": {"notes": ["The remaining notes are on the crystal's structure and ground state.", "The magnetic order is undecided, since the lowest states are too close to rank with confidence. DFT often gives a metal weak moments that the real one lacks, so this one's may not be real."]}, "run_times": {"this_property": ["Our DFT code, r²SCAN single point with Bader charges (20 atoms, 242 k-points, spin-polarised): 63 s on 16 vCPUs (AMD EPYC)."]}}